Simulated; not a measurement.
{"series": "recombinative desorption, as the cover of the other sites changes (reaction: Cl* + H* → HCl(g); crystal: Ge; face: (001)-2×1; a guest atom: with one P atom as the first atom's partner in its dimer; at neighbouring atoms of two dimers in one row (Ge–Cl and Ge–H))", "what_changes": "the cover of the other sites", "about": "These values are gathered from the members' own records, and the series may have further members that aren't given here. A pair of members is compared in the methods that have both. The methods disagree on it if two put it in opposite orders, each by more than any stated margin, and it's otherwise too close to tell if one is within that margin. Signs are counted likewise. A percentage is null where the mean size is within the margin. Agreement between methods doesn't show that they're right.", "quantities": [{"quantity": "the largest rise on the whole way from the reactants to the products, any desorption included, in eV", "methods_and_checks": ["Plane-wave PAW DFT on slabs in the DFT code, with no zero-point terms. A learned potential proposed the structures, r²SCAN+rVV10 converged them, and any other method is a single point on those. This sort of step missed our check against measurements. Against 6 measured barriers to the desorption of H₂ from Si, Ge and diamond, and of HCl and HBr from Ge, with zero-point terms added and the lowest of our mechanisms for each, r²SCAN+rVV10 was off by 0.33 eV on average (15% of their mean size), and too high in 4. On the same structures the error was 0.34 eV (15%) in HSE06-D3(BJ), 0.43 eV (19%) in rev-vdW-DF2, 0.49 eV (21%) in RPBE. Of 8 differences over 0.3 eV between those cases, r²SCAN+rVV10 had the right sign in 8, and was off by 0.63 eV (39%) on average. Most of the references rest on desorption peaks with an assumed prefactor, and are uncertain by about 15%. The largest misses, on diamond, are each for one mechanism. RPBE has no dispersion term, so can put a state that dispersion binds, as it does a large adsorbed molecule, far too high. The methods' agreement is therefore also counted without it."], "members": [{"member": "H", "note": "No saddle was found.", "r²SCAN+rVV10": 2.25, "HSE06-D3(BJ)": 2.24, "rev-vdW-DF2": 1.82, "RPBE": 1.54}, {"member": "none", "note": "The program warned of one of its states in HSE06-D3(BJ).", "r²SCAN+rVV10": 2.12, "HSE06-D3(BJ)": 2.11, "rev-vdW-DF2": 1.71, "RPBE": 1.65}], "agreement": {"margin": 0.03, "all methods but RPBE": {"on_each_member's_sign": {"agree": 2, "disagree": 0}, "on_each_pair's_order": {"agree": 1, "disagree": 0}}, "all methods": {"on_each_member's_sign": {"agree": 2, "disagree": 0}, "on_each_pair's_order": {"agree": 0, "disagree": 1}}, "HSE06-D3(BJ) against r²SCAN+rVV10": {"on_each_member's_sign": {"agree": 2, "disagree": 0}, "on_each_pair's_order": {"agree": 1, "disagree": 0}, "mean_difference": -0.01, "mean_absolute_difference_as_percent_of_the_mean_size": 0.5, "mean_absolute_difference_in_changes_between_members_as_percent_of_their_mean_size": 0.0}, "rev-vdW-DF2 against r²SCAN+rVV10": {"on_each_member's_sign": {"agree": 2, "disagree": 0}, "on_each_pair's_order": {"agree": 1, "disagree": 0}, "mean_difference": -0.42, "mean_absolute_difference_as_percent_of_the_mean_size": 19.2, "mean_absolute_difference_in_changes_between_members_as_percent_of_their_mean_size": 15.4}, "RPBE against r²SCAN+rVV10": {"on_each_member's_sign": {"agree": 2, "disagree": 0}, "on_each_pair's_order": {"agree": 0, "disagree": 1}, "mean_difference": -0.59, "mean_absolute_difference_as_percent_of_the_mean_size": 27.0, "mean_absolute_difference_in_changes_between_members_as_percent_of_their_mean_size": 184.6}}}, {"quantity": "the reaction energy, in eV", "methods_and_checks": ["Plane-wave PAW DFT on slabs in the DFT code, with no zero-point terms. A learned potential proposed the structures, r²SCAN+rVV10 converged them, and any other method is a single point on those. This sort of step missed our check against measurements. Against 6 measured barriers to the desorption of H₂ from Si, Ge and diamond, and of HCl and HBr from Ge, with zero-point terms added and the lowest of our mechanisms for each, r²SCAN+rVV10 was off by 0.33 eV on average (15% of their mean size), and too high in 4. On the same structures the error was 0.34 eV (15%) in HSE06-D3(BJ), 0.43 eV (19%) in rev-vdW-DF2, 0.49 eV (21%) in RPBE. Of 8 differences over 0.3 eV between those cases, r²SCAN+rVV10 had the right sign in 8, and was off by 0.63 eV (39%) on average. Most of the references rest on desorption peaks with an assumed prefactor, and are uncertain by about 15%. The largest misses, on diamond, are each for one mechanism. RPBE has no dispersion term, so can put a state that dispersion binds, as it does a large adsorbed molecule, far too high. The methods' agreement is therefore also counted without it."], "members": [{"member": "H", "r²SCAN+rVV10": 2.25, "HSE06-D3(BJ)": 2.24, "rev-vdW-DF2": 1.82, "RPBE": 1.54}, {"member": "none", "note": "The program warned of one of its states in HSE06-D3(BJ).", "r²SCAN+rVV10": 2.12, "HSE06-D3(BJ)": 2.11, "rev-vdW-DF2": 1.71, "RPBE": 1.49}], "agreement": {"margin": 0.03, "all methods but RPBE": {"on_each_member's_sign": {"agree": 2, "disagree": 0}, "on_each_pair's_order": {"agree": 1, "disagree": 0}}, "all methods": {"on_each_member's_sign": {"agree": 2, "disagree": 0}, "on_each_pair's_order": {"agree": 1, "disagree": 0}}, "HSE06-D3(BJ) against r²SCAN+rVV10": {"on_each_member's_sign": {"agree": 2, "disagree": 0}, "on_each_pair's_order": {"agree": 1, "disagree": 0}, "mean_difference": -0.01, "mean_absolute_difference_as_percent_of_the_mean_size": 0.5, "mean_absolute_difference_in_changes_between_members_as_percent_of_their_mean_size": 0.0}, "rev-vdW-DF2 against r²SCAN+rVV10": {"on_each_member's_sign": {"agree": 2, "disagree": 0}, "on_each_pair's_order": {"agree": 1, "disagree": 0}, "mean_difference": -0.42, "mean_absolute_difference_as_percent_of_the_mean_size": 19.2, "mean_absolute_difference_in_changes_between_members_as_percent_of_their_mean_size": 15.4}, "RPBE against r²SCAN+rVV10": {"on_each_member's_sign": {"agree": 2, "disagree": 0}, "on_each_pair's_order": {"agree": 1, "disagree": 0}, "mean_difference": -0.67, "mean_absolute_difference_as_percent_of_the_mean_size": 30.7, "mean_absolute_difference_in_changes_between_members_as_percent_of_their_mean_size": 61.5}}}]}